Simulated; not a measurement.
{"material": "amorphous Ti₀.₇Sc₀.₃O₁.₁₃N₀.₄₈ on GaN", "family": "amorphous insulators on GaN and silicon carbide", "design": {"channel": "GaN", "host": "Ti", "guest": "Sc", "share": 0.3, "nitrogen": 0.3}, "what": "one periodic stack of amorphous Ti₀.₇Sc₀.₃O₁.₁₃N₀.₄₈ and GaN(0001), with two interfaces", "formula": "Ga120Sc13Ti30H18N143O54", "method": "Quenched from the melt with the learned potential PET-MAD, and partly relaxed in r²SCAN with the channel's inner planes held. The barriers use this stack's line-up, HSE06 edges for the channel, and dielectric-dependent PBE0 edges for the vibrating glass. The channel is two mirrored halves, whose backs are capped with hydrogen and face each other across a gap.", "check_against_measurements": {"summary": "Barriers for holes were compared with 18 photoemission values from three groups, mostly of simple oxides on GaN. A change of insulator within one group's values was 0.63 eV off, against 1.03 eV for predicting no change, but among the metal oxides alone it was hardly better than predicting no change. Barriers for electrons failed the same check (1.6 eV off, no better than no change), and oxynitrides, the interface's own dipole and the other properties are unchecked.", "properties": {"barrier for holes": {"bar": "missed, with an error in a change of 0.63 eV, where 0.5 was allowed and predicting no change gives 1.03", "least_change_taken_as_resolved": "0.65 eV"}}, "failed": {"barrier for electrons": "an error in a change of 1.63 eV, against a bar of 0.50 and 1.60 for predicting no change"}}, "known_limit": "Against 12 measured cases on GaN and SiC, ten of this method's conduction edges were within about 0.8 eV, as often high as low. MgO's was about 3 eV too low, and that of an oxide of Al and Ti 1.5 eV too high. So a change in the barrier for electrons between insulators was no better than predicting none.", "caveats": ["By our own rule, a cell is partly crystallised if its cations' strongest Bragg peak is over half a perfect crystal's. Glassy ones have 0.15 to 0.4 of it, and some lie between.", "The hybrid's gaps of these glasses can miss those of real films by about 2 eV either way. Silica's is 9.9 eV against a measured 8.9 (Afanas'ev and Stesmans, 2000), and MgO's barriers on GaN are 2.3 eV for holes and 0.1 for electrons, against a measured 1.2 and 2.8 (Supardan and colleagues, 2019)."], "against_photoemission": "This very pair wasn't compared. In the check's TiO₂ on GaN, the insulator's conduction edge over the channel's valence edge is 0.53 eV above one group's measured value, and the barrier for holes is 0.34 eV above one group's measured value. Nitrogen moves the valence edge, and this design may miss by another amount.", "quench_ps": 13.8, "partly_crystallised": false, "strongest_bragg_peak_of_the_cations": 0.341, "barriers_ev": {"electrons": 0.124, "holes": 0.038}, "r2scan_gap_at_one_k_point_ev": 1.98, "largest_force_left_ev_angstrom": 0.108, "structure_from_learned_potential": {"lattice_angstrom": [[9.567, 5.524, 0.0], [-9.567, 5.524, 0.0], [0.0, 0.0, 43.938]], "sites_fractional": [["Ga", 0.9989, 0.5, 0.637], ["Ga", 0.1638, 0.8322, 0.6397], ["Ga", 0.9977, 0.9992, 0.6393], ["Ga", 0.164, 0.3364, 0.6383], ["Ga", 0.3355, 0.6719, 0.6376], ["Ga", 0.3278, 0.1653, 0.6376], ["Ga", 0.4935, 0.5008, 0.6388], ["Ga", 0.6716, 0.8443, 0.6394], ["Ga", 0.4994, 0.0033, 0.6391], ["Ga", 0.6589, 0.3333, 0.6386], ["Ga", 0.8359, 0.6644, 0.6383], ["Ga", 0.8332, 0.1724, 0.6402], ["N", 0.1667, 0.6688, 0.6241], ["N", 0.3308, 0.9985, 0.6244], ["N", 0.1624, 0.1677, 0.6245], ["N", 0.3303, 0.5029, 0.6236], ["N", 0.5036, 0.8396, 0.6238], ["N", 0.4926, 0.3339, 0.6235], ["N", 0.6679, 0.6707, 0.6261], ["N", 0.8361, 0.0069, 0.6246], ["N", 0.6648, 0.1693, 0.6247], ["N", 0.8296, 0.4958, 0.6234], ["N", 0.9986, 0.8329, 0.6241], ["N", 0.9982, 0.3339, 0.6233], ["Ga", 0.1669, 0.6672, 0.5794], ["Ga", 0.3332, 0.9994, 0.5797], ["Ga", 0.1659, 0.1668, 0.5797], ["Ga", 0.3329, 0.5002, 0.5793], ["Ga", 0.501, 0.8346, 0.5794], ["Ga", 0.4991, 0.3335, 0.5793], ["Ga", 0.667, 0.6675, 0.5803], ["Ga", 0.8339, 0.0012, 0.5799], ["Ga", 0.6667, 0.1671, 0.5799], ["Ga", 0.8326, 0.4991, 0.5791], ["Ga", 0.0, 0.8333, 0.5796], ["Ga", 0.9996, 0.3329, 0.5793], ["N", 0.0, 0.5, 0.5649], ["N", 0.1667, 0.8333, 0.5649], ["N", 0.0, 0.0, 0.5649], ["N", 0.1667, 0.3333, 0.5649], ["N", 0.3333, 0.6667, 0.5649], ["N", 0.3333, 0.1667, 0.5649], ["N", 0.5, 0.5, 0.5649], ["N", 0.6667, 0.8333, 0.5649], ["N", 0.5, 0.0, 0.5649], ["N", 0.6667, 0.3333, 0.5649], ["N", 0.8333, 0.6667, 0.5649], ["N", 0.8333, 0.1667, 0.5649], ["Ga", 0.0, 0.5, 0.5204], ["Ga", 0.1667, 0.8333, 0.5204], ["Ga", 0.0, 0.0, 0.5204], ["Ga", 0.1667, 0.3333, 0.5204], ["Ga", 0.3333, 0.6667, 0.5204], ["Ga", 0.3333, 0.1667, 0.5204], ["Ga", 0.5, 0.5, 0.5204], ["Ga", 0.6667, 0.8333, 0.5204], ["Ga", 0.5, 0.0, 0.5204], ["Ga", 0.6667, 0.3333, 0.5204], ["Ga", 0.8333, 0.6667, 0.5204], ["Ga", 0.8333, 0.1667, 0.5204], ["N", 0.1667, 0.6667, 0.5058], ["N", 0.3333, 1.0, 0.5058], ["N", 0.1667, 0.1667, 0.5058], ["N", 0.3333, 0.5, 0.5058], ["N", 0.5, 0.8333, 0.5058], ["N", 0.5, 0.3333, 0.5058], ["N", 0.6667, 0.6667, 0.5058], ["N", 0.8333, 1.0, 0.5058], ["N", 0.6667, 0.1667, 0.5058], ["N", 0.8333, 0.5, 0.5058], ["N", 0.0, 0.8333, 0.5058], ["N", 1.0, 0.3333, 0.5058], ["Ga", 0.1667, 0.6667, 0.4612], ["Ga", 0.3333, 1.0, 0.4612], ["Ga", 0.1667, 0.1667, 0.4612], ["Ga", 0.3333, 0.5, 0.4612], ["Ga", 0.5, 0.8333, 0.4612], ["Ga", 0.5, 0.3333, 0.4612], ["Ga", 0.6667, 0.6667, 0.4612], ["Ga", 0.8333, 1.0, 0.4612], ["Ga", 0.6667, 0.1667, 0.4612], ["Ga", 0.8333, 0.5, 0.4612], ["Ga", 0.0, 0.8333, 0.4612], ["Ga", 1.0, 0.3333, 0.4612], ["N", 0.0, 0.5, 0.4467], ["N", 0.1667, 0.8333, 0.4467], ["N", 0.0, 0.0, 0.4467], ["N", 0.1667, 0.3333, 0.4467], ["N", 0.3333, 0.6667, 0.4467], ["N", 0.3333, 0.1667, 0.4467], ["N", 0.5, 0.5, 0.4467], ["N", 0.6667, 0.8333, 0.4467], ["N", 0.5, 0.0, 0.4467], ["N", 0.6667, 0.3333, 0.4467], ["N", 0.8333, 0.6667, 0.4467], ["N", 0.8333, 0.1667, 0.4467], ["Ga", 0.0, 0.5, 0.4021], ["Ga", 0.1667, 0.8333, 0.4021], ["Ga", 0.0, 0.0, 0.4021], ["Ga", 0.1667, 0.3333, 0.4021], ["Ga", 0.3333, 0.6667, 0.4021], ["Ga", 0.3333, 0.1667, 0.4021], ["Ga", 0.5, 0.5, 0.4021], ["Ga", 0.6667, 0.8333, 0.4021], ["Ga", 0.5, 0.0, 0.4021], ["Ga", 0.6667, 0.3333, 0.4021], ["Ga", 0.8333, 0.6667, 0.4021], ["Ga", 0.8333, 0.1667, 0.4021], ["N", 0.1667, 0.6667, 0.3876], ["N", 0.3333, 1.0, 0.3876], ["N", 0.1667, 0.1667, 0.3876], ["N", 0.3333, 0.5, 0.3876], ["N", 0.5, 0.8333, 0.3876], ["N", 0.5, 0.3333, 0.3876], ["N", 0.6667, 0.6667, 0.3876], ["N", 0.8333, 1.0, 0.3876], ["N", 0.6667, 0.1667, 0.3876], ["N", 0.8333, 0.5, 0.3876], ["N", 0.0, 0.8333, 0.3876], ["N", 1.0, 0.3333, 0.3876], ["H", 0.3333, 1.0, 0.3644], ["H", 0.1667, 0.1667, 0.3644], ["H", 0.3333, 0.5, 0.3644], ["H", 0.5, 0.8333, 0.3644], ["H", 0.6667, 0.6667, 0.3644], ["H", 0.6667, 0.1667, 0.3644], ["H", 0.8333, 0.5, 0.3644], ["H", 0.0, 0.8333, 0.3644], ["H", 1.0, 0.3333, 0.3644], ["Ga", 0.0022, 0.5001, 0.0001], ["Ga", 0.1671, 0.8312, 0.0], ["Ga", 0.0018, 0.0001, 0.0009], ["Ga", 0.1698, 0.3344, 0.0003], ["Ga", 0.3336, 0.6665, 0.0006], ["Ga", 0.3338, 0.1633, 0.0002], ["Ga", 0.5013, 0.5013, 0.9989], ["Ga", 0.6692, 0.8342, 0.0007], ["Ga", 0.4994, 0.0006, 0.9999], ["Ga", 0.6707, 0.3388, 0.9989], ["Ga", 0.8359, 0.666, 0.0006], ["Ga", 0.8391, 0.1703, 0.9987], ["N", 0.1667, 0.666, 0.0151], ["N", 0.3339, 0.9989, 0.0148], ["N", 0.1689, 0.1659, 0.0147], ["N", 0.3361, 0.5017, 0.015], ["N", 0.5022, 0.8355, 0.0143], ["N", 0.5011, 0.3325, 0.0137], ["N", 0.6687, 0.6666, 0.0143], ["N", 0.8347, 0.0016, 0.0145], ["N", 0.6679, 0.1685, 0.0131], ["N", 0.8363, 0.5006, 0.0146], ["N", 0.0012, 0.8327, 0.015], ["N", 0.0034, 0.3351, 0.015], ["Ga", 0.1665, 0.6664, 0.0592], ["Ga", 0.3334, 0.9999, 0.0592], ["Ga", 0.1671, 0.1667, 0.0592], ["Ga", 0.3338, 0.5002, 0.0591], ["Ga", 0.5003, 0.8337, 0.059], ["Ga", 0.5004, 0.3334, 0.0586], ["Ga", 0.6668, 0.6664, 0.059], ["Ga", 0.8335, 0.0005, 0.059], ["Ga", 0.6672, 0.1672, 0.0583], ["Ga", 0.8339, 0.4999, 0.0591], ["Ga", 0.0003, 0.8332, 0.0592], ["Ga", 0.0005, 0.3336, 0.0591], ["N", 0.0, 0.5, 0.0737], ["N", 0.1667, 0.8333, 0.0737], ["N", 0.0, 0.0, 0.0737], ["N", 0.1667, 0.3333, 0.0737], ["N", 0.3333, 0.6667, 0.0737], ["N", 0.3333, 0.1667, 0.0737], ["N", 0.5, 0.5, 0.0737], ["N", 0.6667, 0.8333, 0.0737], ["N", 0.5, 0.0, 0.0737], ["N", 0.6667, 0.3333, 0.0737], ["N", 0.8333, 0.6667, 0.0737], ["N", 0.8333, 0.1667, 0.0737], ["Ga", 0.0, 0.5, 0.1182], ["Ga", 0.1667, 0.8333, 0.1182], ["Ga", 0.0, 0.0, 0.1182], ["Ga", 0.1667, 0.3333, 0.1182], ["Ga", 0.3333, 0.6667, 0.1182], ["Ga", 0.3333, 0.1667, 0.1182], ["Ga", 0.5, 0.5, 0.1182], ["Ga", 0.6667, 0.8333, 0.1182], ["Ga", 0.5, 0.0, 0.1182], ["Ga", 0.6667, 0.3333, 0.1182], ["Ga", 0.8333, 0.6667, 0.1182], ["Ga", 0.8333, 0.1667, 0.1182], ["N", 0.1667, 0.6667, 0.1328], ["N", 0.3333, 1.0, 0.1328], ["N", 0.1667, 0.1667, 0.1328], ["N", 0.3333, 0.5, 0.1328], ["N", 0.5, 0.8333, 0.1328], ["N", 0.5, 0.3333, 0.1328], ["N", 0.6667, 0.6667, 0.1328], ["N", 0.8333, 1.0, 0.1328], ["N", 0.6667, 0.1667, 0.1328], ["N", 0.8333, 0.5, 0.1328], ["N", 0.0, 0.8333, 0.1328], ["N", 1.0, 0.3333, 0.1328], ["Ga", 0.1667, 0.6667, 0.1773], ["Ga", 0.3333, 1.0, 0.1773], ["Ga", 0.1667, 0.1667, 0.1773], ["Ga", 0.3333, 0.5, 0.1773], ["Ga", 0.5, 0.8333, 0.1773], ["Ga", 0.5, 0.3333, 0.1773], ["Ga", 0.6667, 0.6667, 0.1773], ["Ga", 0.8333, 1.0, 0.1773], ["Ga", 0.6667, 0.1667, 0.1773], ["Ga", 0.8333, 0.5, 0.1773], ["Ga", 0.0, 0.8333, 0.1773], ["Ga", 1.0, 0.3333, 0.1773], ["N", 0.0, 0.5, 0.1919], ["N", 0.1667, 0.8333, 0.1919], ["N", 0.0, 0.0, 0.1919], ["N", 0.1667, 0.3333, 0.1919], ["N", 0.3333, 0.6667, 0.1919], ["N", 0.3333, 0.1667, 0.1919], ["N", 0.5, 0.5, 0.1919], ["N", 0.6667, 0.8333, 0.1919], ["N", 0.5, 0.0, 0.1919], ["N", 0.6667, 0.3333, 0.1919], ["N", 0.8333, 0.6667, 0.1919], ["N", 0.8333, 0.1667, 0.1919], ["Ga", 0.0, 0.5, 0.2364], ["Ga", 0.1667, 0.8333, 0.2364], ["Ga", 0.0, 0.0, 0.2364], ["Ga", 0.1667, 0.3333, 0.2364], ["Ga", 0.3333, 0.6667, 0.2364], ["Ga", 0.3333, 0.1667, 0.2364], ["Ga", 0.5, 0.5, 0.2364], ["Ga", 0.6667, 0.8333, 0.2364], ["Ga", 0.5, 0.0, 0.2364], ["Ga", 0.6667, 0.3333, 0.2364], ["Ga", 0.8333, 0.6667, 0.2364], ["Ga", 0.8333, 0.1667, 0.2364], ["N", 0.1667, 0.6667, 0.251], ["N", 0.3333, 1.0, 0.251], ["N", 0.1667, 0.1667, 0.251], ["N", 0.3333, 0.5, 0.251], ["N", 0.5, 0.8333, 0.251], ["N", 0.5, 0.3333, 0.251], ["N", 0.6667, 0.6667, 0.251], ["N", 0.8333, 1.0, 0.251], ["N", 0.6667, 0.1667, 0.251], ["N", 0.8333, 0.5, 0.251], ["N", 0.0, 0.8333, 0.251], ["N", 1.0, 0.3333, 0.251], ["H", 0.3333, 1.0, 0.2742], ["H", 0.1667, 0.1667, 0.2742], ["H", 0.3333, 0.5, 0.2742], ["H", 0.5, 0.8333, 0.2742], ["H", 0.6667, 0.6667, 0.2742], ["H", 0.6667, 0.1667, 0.2742], ["H", 0.8333, 0.5, 0.2742], ["H", 0.0, 0.8333, 0.2742], ["H", 1.0, 0.3333, 0.2742], ["N", 0.1486, 0.8197, 0.6837], ["Ti", 0.7793, 0.6653, 0.758], ["N", 0.5278, 0.6804, 0.9052], ["O", 0.6874, 0.5366, 0.9076], ["O", 0.6657, 0.491, 0.8435], ["O", 0.1764, 0.7919, 0.7889], ["O", 0.8429, 0.8306, 0.9141], ["O", 0.9953, 0.9733, 0.6815], ["N", 0.3511, 0.2883, 0.7334], ["O", 0.6103, 0.3373, 0.6795], ["O", 0.9548, 0.8598, 0.8539], ["N", 0.6056, 0.7017, 0.8366], ["N", 0.3801, 0.6837, 0.7921], ["Ti", 0.3387, 0.3315, 0.9413], ["O", 0.811, 0.3464, 0.906], ["Ti", 0.3643, 0.1249, 0.8054], ["O", 0.9099, 0.4185, 0.7325], ["O", 0.6344, 0.1822, 0.7305], ["Ti", 0.6618, 0.5179, 0.6976], ["O", 0.7639, 0.2309, 0.7846], ["N", 0.1791, 0.3273, 0.9572], ["Ti", 0.0359, 0.3409, 0.9359], ["O", 0.3557, 0.4969, 0.8542], ["O", 0.4898, 0.0074, 0.956], ["Ti", 0.7987, 0.0896, 0.7779], ["Ti", 0.4618, 0.0295, 0.8579], ["Ti", 0.1582, 0.9869, 0.7034], ["Ti", 0.8242, 0.6317, 0.8213], ["O", 0.6827, 0.8824, 0.6821], ["N", 0.9953, 0.2133, 0.9021], ["O", 0.6419, 0.9326, 0.7949], ["Sc", 0.5578, 0.5542, 0.871], ["Sc", 0.5067, 0.84, 0.9317], ["O", 0.6451, 0.1427, 0.8522], ["Sc", 0.848, 0.2281, 0.8684], ["O", 0.0145, 0.5023, 0.9568], ["O", 0.9944, 0.6705, 0.909], ["Ti", 0.9893, 0.3446, 0.7022], ["O", 0.0671, 0.0162, 0.7389], ["Sc", 0.3405, 0.8412, 0.7096], ["N", 0.531, 0.8597, 0.7306], ["Ti", 0.0274, 0.4971, 0.8292], ["O", 0.1725, 0.0531, 0.7945], ["Sc", 0.3383, 0.6584, 0.8775], ["O", 0.8166, 0.0762, 0.7365], ["O", 0.5201, 0.2699, 0.7843], ["Ti", 0.9868, 0.0242, 0.8312], ["Ti", 0.4743, 0.4022, 0.7656], ["N", 0.1678, 0.8361, 0.9569], ["Ti", 0.4256, 0.5552, 0.8122], ["O", 0.6775, 0.0163, 0.9112], ["Ti", 0.1543, 0.3163, 0.8763], ["Ti", 0.0202, 0.6578, 0.7066], ["O", 0.842, 0.6167, 0.6797], ["Ti", 0.5578, 0.7727, 0.7643], ["O", 0.426, 0.0782, 0.898], ["O", 0.3766, 0.7102, 0.6789], ["O", 0.968, 0.1218, 0.7929], ["O", 0.8407, 0.6613, 0.9575], ["Sc", 0.8533, 0.021, 0.9281], ["O", 0.3304, 0.6879, 0.9591], ["O", 0.8265, 0.0263, 0.8467], ["O", 0.5034, 0.0201, 0.6826], ["Ti", 0.6677, 0.063, 0.708], ["Sc", 0.6841, 0.1794, 0.9351], ["N", 0.3267, 0.3778, 0.7916], ["Sc", 0.4667, 0.1911, 0.7109], ["O", 0.5758, 0.5951, 0.7806], ["O", 0.7, 0.3601, 0.9564], ["N", 0.4815, 0.5102, 0.6823], ["O", 0.0136, 0.5, 0.6796], ["O", 0.7521, 0.8324, 0.7586], ["Ti", 0.8136, 0.4988, 0.9256], ["N", 0.4297, 0.193, 0.843], ["O", 0.416, 0.9931, 0.8097], ["Ti", 0.5199, 0.6994, 0.7007], ["O", 0.3327, 0.157, 0.9559], ["Ti", 0.6343, 0.8779, 0.8372], ["O", 0.2963, 0.1323, 0.6799], ["N", 0.9574, 0.7426, 0.7366], ["N", 0.7944, 0.5103, 0.7891], ["O", 0.3074, 0.9969, 0.7281], ["Ti", 0.7605, 0.3683, 0.757], ["Sc", 0.2097, 0.5479, 0.7588], ["Ti", 0.307, 0.9807, 0.9349], ["O", 0.1281, 0.3521, 0.737], ["N", 0.405, 0.5784, 0.734], ["Sc", 0.2744, 0.1219, 0.8768], ["O", 0.174, 0.666, 0.7286], ["Sc", 0.6559, 0.3174, 0.8254], ["O", 0.1554, 0.3501, 0.6808], ["Ti", 0.3104, 0.7894, 0.8145], ["O", 0.8453, 0.3755, 0.8412], ["N", 0.6603, 0.458, 0.7373], ["Ti", 0.0608, 0.7969, 0.8704], ["Ti", 0.3135, 0.4109, 0.7107], ["O", 0.2296, 0.9162, 0.8549], ["O", 0.986, 0.9766, 0.9589], ["N", 0.8361, 0.1943, 0.6837], ["Ti", 0.6393, 0.6599, 0.9334], ["O", 0.2053, 0.6468, 0.8432], ["N", 0.9068, 0.7895, 0.7936], ["Ti", 0.9838, 0.8324, 0.9359], ["O", 0.0531, 0.3599, 0.8499], ["O", 0.3204, 0.8029, 0.9097], ["Sc", 0.1541, 0.2056, 0.7657], ["O", 0.9776, 0.644, 0.8424], ["Ti", 0.0695, 0.8655, 0.7723], ["Sc", 0.8482, 0.9116, 0.7165], ["O", 0.0664, 0.4803, 0.7916], ["N", 0.1269, 0.1552, 0.8536], ["O", 0.1443, 0.9532, 0.9077], ["N", 0.8561, 0.1856, 0.956], ["N", 0.4971, 0.4958, 0.9557], ["O", 0.6606, 0.825, 0.9577], ["N", 0.1723, 0.51, 0.908], ["Ti", 0.1752, 0.6487, 0.9328], ["O", 0.698, 0.6969, 0.7138], ["O", 0.3169, 0.3082, 0.8994], ["N", 0.4595, 0.8529, 0.8512]]}, "structure_after_r2scan": {"lattice_angstrom": [[9.567, 5.524, 0.0], [-9.567, 5.524, 0.0], [0.0, 0.0, 43.938]], "sites_fractional": [["Ga", 0.9984, 0.4981, 0.6371], ["Ga", 0.1627, 0.8298, 0.6403], ["Ga", 0.9971, 0.997, 0.6395], ["Ga", 0.1631, 0.3345, 0.6382], ["Ga", 0.3352, 0.6705, 0.6378], ["Ga", 0.3273, 0.1629, 0.6379], ["Ga", 0.4919, 0.4981, 0.6388], ["Ga", 0.6708, 0.8421, 0.6396], ["Ga", 0.4988, 0.001, 0.6393], ["Ga", 0.6583, 0.3311, 0.6385], ["Ga", 0.8353, 0.6621, 0.6387], ["Ga", 0.8325, 0.1703, 0.6404], ["N", 0.1662, 0.667, 0.6242], ["N", 0.3301, 0.9963, 0.6246], ["N", 0.1619, 0.1658, 0.6246], ["N", 0.3293, 0.5014, 0.6235], ["N", 0.5033, 0.8379, 0.6237], ["N", 0.4918, 0.3317, 0.6234], ["N", 0.6673, 0.6684, 0.6261], ["N", 0.8357, 0.0049, 0.6246], ["N", 0.6641, 0.1673, 0.6247], ["N", 0.8291, 0.494, 0.6234], ["N", 0.9979, 0.8307, 0.6242], ["N", 0.9974, 0.3321, 0.6233], ["Ga", 0.1669, 0.6672, 0.5796], ["Ga", 0.3331, 0.9991, 0.5799], ["Ga", 0.1658, 0.1666, 0.5798], ["Ga", 0.3328, 0.5001, 0.5794], ["Ga", 0.501, 0.8346, 0.5796], ["Ga", 0.4988, 0.3332, 0.5793], ["Ga", 0.6671, 0.6673, 0.5805], ["Ga", 0.8339, 0.0011, 0.58], ["Ga", 0.6666, 0.1668, 0.58], ["Ga", 0.8326, 0.4989, 0.5793], ["Ga", 1.0, 0.833, 0.5798], ["Ga", 0.9994, 0.3327, 0.5794], ["N", 0.0, 0.5, 0.5649], ["N", 0.1667, 0.8333, 0.5649], ["N", 0.0, 0.0, 0.5649], ["N", 0.1667, 0.3333, 0.5649], ["N", 0.3333, 0.6667, 0.5649], ["N", 0.3333, 0.1667, 0.5649], ["N", 0.5, 0.5, 0.5649], ["N", 0.6667, 0.8333, 0.5649], ["N", 0.5, 0.0, 0.5649], ["N", 0.6667, 0.3333, 0.5649], ["N", 0.8333, 0.6667, 0.5649], ["N", 0.8333, 0.1667, 0.5649], ["Ga", 0.0, 0.5, 0.5204], ["Ga", 0.1667, 0.8333, 0.5204], ["Ga", 0.0, 0.0, 0.5204], ["Ga", 0.1667, 0.3333, 0.5204], ["Ga", 0.3333, 0.6667, 0.5204], ["Ga", 0.3333, 0.1667, 0.5204], ["Ga", 0.5, 0.5, 0.5204], ["Ga", 0.6667, 0.8333, 0.5204], ["Ga", 0.5, 0.0, 0.5204], ["Ga", 0.6667, 0.3333, 0.5204], ["Ga", 0.8333, 0.6667, 0.5204], ["Ga", 0.8333, 0.1667, 0.5204], ["N", 0.1667, 0.6667, 0.5058], ["N", 0.3333, 1.0, 0.5058], ["N", 0.1667, 0.1667, 0.5058], ["N", 0.3333, 0.5, 0.5058], ["N", 0.5, 0.8333, 0.5058], ["N", 0.5, 0.3333, 0.5058], ["N", 0.6667, 0.6667, 0.5058], ["N", 0.8333, 1.0, 0.5058], ["N", 0.6667, 0.1667, 0.5058], ["N", 0.8333, 0.5, 0.5058], ["N", 0.0, 0.8333, 0.5058], ["N", 1.0, 0.3333, 0.5058], ["Ga", 0.1667, 0.6667, 0.4612], ["Ga", 0.3333, 1.0, 0.4612], ["Ga", 0.1667, 0.1667, 0.4612], ["Ga", 0.3333, 0.5, 0.4612], ["Ga", 0.5, 0.8333, 0.4612], ["Ga", 0.5, 0.3333, 0.4612], ["Ga", 0.6667, 0.6667, 0.4612], ["Ga", 0.8333, 1.0, 0.4612], ["Ga", 0.6667, 0.1667, 0.4612], ["Ga", 0.8333, 0.5, 0.4612], ["Ga", 0.0, 0.8333, 0.4612], ["Ga", 1.0, 0.3333, 0.4612], ["N", 0.0, 0.5, 0.4467], ["N", 0.1667, 0.8333, 0.4467], ["N", 0.0, 0.0, 0.4467], ["N", 0.1667, 0.3333, 0.4467], ["N", 0.3333, 0.6667, 0.4467], ["N", 0.3333, 0.1667, 0.4467], ["N", 0.5, 0.5, 0.4467], ["N", 0.6667, 0.8333, 0.4467], ["N", 0.5, 0.0, 0.4467], ["N", 0.6667, 0.3333, 0.4467], ["N", 0.8333, 0.6667, 0.4467], ["N", 0.8333, 0.1667, 0.4467], ["Ga", 0.0, 0.5, 0.4021], ["Ga", 0.1667, 0.8333, 0.4021], ["Ga", 0.0, 0.0, 0.4021], ["Ga", 0.1667, 0.3333, 0.4021], ["Ga", 0.3333, 0.6667, 0.4021], ["Ga", 0.3333, 0.1667, 0.4021], ["Ga", 0.5, 0.5, 0.4021], ["Ga", 0.6667, 0.8333, 0.4021], ["Ga", 0.5, 0.0, 0.4021], ["Ga", 0.6667, 0.3333, 0.4021], ["Ga", 0.8333, 0.6667, 0.4021], ["Ga", 0.8333, 0.1667, 0.4021], ["N", 0.1667, 0.6667, 0.3876], ["N", 0.3333, 1.0, 0.3876], ["N", 0.1667, 0.1667, 0.3876], ["N", 0.3333, 0.5, 0.3876], ["N", 0.5, 0.8333, 0.3876], ["N", 0.5, 0.3333, 0.3876], ["N", 0.6667, 0.6667, 0.3876], ["N", 0.8333, 1.0, 0.3876], ["N", 0.6667, 0.1667, 0.3876], ["N", 0.8333, 0.5, 0.3876], ["N", 0.0, 0.8333, 0.3876], ["N", 1.0, 0.3333, 0.3876], ["H", 0.3333, 1.0, 0.3644], ["H", 0.1667, 0.1667, 0.3644], ["H", 0.3333, 0.5, 0.3644], ["H", 0.5, 0.8333, 0.3644], ["H", 0.6667, 0.6667, 0.3644], ["H", 0.6667, 0.1667, 0.3644], ["H", 0.8333, 0.5, 0.3644], ["H", 0.0, 0.8333, 0.3644], ["H", 1.0, 0.3333, 0.3644], ["Ga", 0.0031, 0.5001, 0.9998], ["Ga", 0.1678, 0.8318, 0.9994], ["Ga", 0.0019, 0.9994, 0.0005], ["Ga", 0.1705, 0.3345, 0.0005], ["Ga", 0.334, 0.6665, 0.0004], ["Ga", 0.3344, 0.1645, 0.0003], ["Ga", 0.5018, 0.5011, 0.9986], ["Ga", 0.6694, 0.8334, 0.0002], ["Ga", 0.5, 0.0008, 0.9997], ["Ga", 0.6713, 0.3387, 0.9987], ["Ga", 0.8372, 0.6658, 0.0002], ["Ga", 0.8395, 0.1699, 0.9986], ["N", 0.1674, 0.6664, 0.0149], ["N", 0.3346, 0.9996, 0.0146], ["N", 0.1689, 0.1655, 0.0147], ["N", 0.337, 0.5022, 0.0149], ["N", 0.5028, 0.8355, 0.0141], ["N", 0.502, 0.3329, 0.0137], ["N", 0.6699, 0.6665, 0.014], ["N", 0.835, 0.0008, 0.0143], ["N", 0.6686, 0.1687, 0.0131], ["N", 0.8371, 0.5004, 0.0145], ["N", 0.0018, 0.8326, 0.0148], ["N", 0.004, 0.3353, 0.015], ["Ga", 0.1664, 0.6665, 0.059], ["Ga", 0.3334, 0.9999, 0.059], ["Ga", 0.1669, 0.1665, 0.0591], ["Ga", 0.3339, 0.5004, 0.059], ["Ga", 0.5004, 0.8338, 0.0588], ["Ga", 0.5005, 0.3335, 0.0585], ["Ga", 0.6669, 0.6664, 0.0587], ["Ga", 0.8335, 0.0004, 0.0588], ["Ga", 0.6671, 0.1672, 0.0582], ["Ga", 0.834, 0.5, 0.059], ["Ga", 0.0003, 0.8331, 0.059], ["Ga", 0.0005, 0.3337, 0.059], ["N", 0.0, 0.5, 0.0737], ["N", 0.1667, 0.8333, 0.0737], ["N", 0.0, 0.0, 0.0737], ["N", 0.1667, 0.3333, 0.0737], ["N", 0.3333, 0.6667, 0.0737], ["N", 0.3333, 0.1667, 0.0737], ["N", 0.5, 0.5, 0.0737], ["N", 0.6667, 0.8333, 0.0737], ["N", 0.5, 0.0, 0.0737], ["N", 0.6667, 0.3333, 0.0737], ["N", 0.8333, 0.6667, 0.0737], ["N", 0.8333, 0.1667, 0.0737], ["Ga", 0.0, 0.5, 0.1182], ["Ga", 0.1667, 0.8333, 0.1182], ["Ga", 0.0, 0.0, 0.1182], ["Ga", 0.1667, 0.3333, 0.1182], ["Ga", 0.3333, 0.6667, 0.1182], ["Ga", 0.3333, 0.1667, 0.1182], ["Ga", 0.5, 0.5, 0.1182], ["Ga", 0.6667, 0.8333, 0.1182], ["Ga", 0.5, 0.0, 0.1182], ["Ga", 0.6667, 0.3333, 0.1182], ["Ga", 0.8333, 0.6667, 0.1182], ["Ga", 0.8333, 0.1667, 0.1182], ["N", 0.1667, 0.6667, 0.1328], ["N", 0.3333, 1.0, 0.1328], ["N", 0.1667, 0.1667, 0.1328], ["N", 0.3333, 0.5, 0.1328], ["N", 0.5, 0.8333, 0.1328], ["N", 0.5, 0.3333, 0.1328], ["N", 0.6667, 0.6667, 0.1328], ["N", 0.8333, 1.0, 0.1328], ["N", 0.6667, 0.1667, 0.1328], ["N", 0.8333, 0.5, 0.1328], ["N", 0.0, 0.8333, 0.1328], ["N", 1.0, 0.3333, 0.1328], ["Ga", 0.1667, 0.6667, 0.1773], ["Ga", 0.3333, 1.0, 0.1773], ["Ga", 0.1667, 0.1667, 0.1773], ["Ga", 0.3333, 0.5, 0.1773], ["Ga", 0.5, 0.8333, 0.1773], ["Ga", 0.5, 0.3333, 0.1773], ["Ga", 0.6667, 0.6667, 0.1773], ["Ga", 0.8333, 1.0, 0.1773], ["Ga", 0.6667, 0.1667, 0.1773], ["Ga", 0.8333, 0.5, 0.1773], ["Ga", 0.0, 0.8333, 0.1773], ["Ga", 1.0, 0.3333, 0.1773], ["N", 0.0, 0.5, 0.1919], ["N", 0.1667, 0.8333, 0.1919], ["N", 0.0, 0.0, 0.1919], ["N", 0.1667, 0.3333, 0.1919], ["N", 0.3333, 0.6667, 0.1919], ["N", 0.3333, 0.1667, 0.1919], ["N", 0.5, 0.5, 0.1919], ["N", 0.6667, 0.8333, 0.1919], ["N", 0.5, 0.0, 0.1919], ["N", 0.6667, 0.3333, 0.1919], ["N", 0.8333, 0.6667, 0.1919], ["N", 0.8333, 0.1667, 0.1919], ["Ga", 0.0, 0.5, 0.2364], ["Ga", 0.1667, 0.8333, 0.2364], ["Ga", 0.0, 0.0, 0.2364], ["Ga", 0.1667, 0.3333, 0.2364], ["Ga", 0.3333, 0.6667, 0.2364], ["Ga", 0.3333, 0.1667, 0.2364], ["Ga", 0.5, 0.5, 0.2364], ["Ga", 0.6667, 0.8333, 0.2364], ["Ga", 0.5, 0.0, 0.2364], ["Ga", 0.6667, 0.3333, 0.2364], ["Ga", 0.8333, 0.6667, 0.2364], ["Ga", 0.8333, 0.1667, 0.2364], ["N", 0.1667, 0.6667, 0.251], ["N", 0.3333, 1.0, 0.251], ["N", 0.1667, 0.1667, 0.251], ["N", 0.3333, 0.5, 0.251], ["N", 0.5, 0.8333, 0.251], ["N", 0.5, 0.3333, 0.251], ["N", 0.6667, 0.6667, 0.251], ["N", 0.8333, 1.0, 0.251], ["N", 0.6667, 0.1667, 0.251], ["N", 0.8333, 0.5, 0.251], ["N", 0.0, 0.8333, 0.251], ["N", 1.0, 0.3333, 0.251], ["H", 0.3333, 1.0, 0.2742], ["H", 0.1667, 0.1667, 0.2742], ["H", 0.3333, 0.5, 0.2742], ["H", 0.5, 0.8333, 0.2742], ["H", 0.6667, 0.6667, 0.2742], ["H", 0.6667, 0.1667, 0.2742], ["H", 0.8333, 0.5, 0.2742], ["H", 0.0, 0.8333, 0.2742], ["H", 1.0, 0.3333, 0.2742], ["N", 0.1463, 0.8146, 0.6842], ["Ti", 0.7698, 0.6561, 0.7579], ["N", 0.5271, 0.6765, 0.9049], ["O", 0.687, 0.534, 0.9074], ["O", 0.647, 0.4667, 0.8433], ["O", 0.1735, 0.7922, 0.7896], ["O", 0.8409, 0.8263, 0.9142], ["O", 0.9943, 0.9694, 0.6814], ["N", 0.342, 0.2799, 0.7332], ["O", 0.608, 0.3323, 0.6791], ["O", 0.966, 0.869, 0.8535], ["N", 0.6227, 0.6937, 0.836], ["N", 0.3756, 0.6753, 0.792], ["Ti", 0.3394, 0.3334, 0.9408], ["O", 0.8101, 0.3437, 0.9059], ["Ti", 0.3532, 0.1004, 0.805], ["O", 0.9082, 0.4178, 0.7322], ["O", 0.6315, 0.1778, 0.73], ["Ti", 0.6592, 0.5117, 0.6975], ["O", 0.7527, 0.2237, 0.7847], ["N", 0.1793, 0.3263, 0.9575], ["Ti", 0.0348, 0.337, 0.9365], ["O", 0.3576, 0.4973, 0.8534], ["O", 0.4902, 0.0075, 0.956], ["Ti", 0.7932, 0.0844, 0.7784], ["Ti", 0.4576, 0.0166, 0.8582], ["Ti", 0.1569, 0.9814, 0.7036], ["Ti", 0.7988, 0.6187, 0.8214], ["O", 0.6812, 0.8768, 0.6821], ["N", 0.9943, 0.2101, 0.9025], ["O", 0.6431, 0.9228, 0.7955], ["Sc", 0.5522, 0.5414, 0.8712], ["Sc", 0.5059, 0.8379, 0.9315], ["O", 0.6395, 0.1329, 0.8527], ["Sc", 0.8428, 0.2224, 0.8687], ["O", 0.0164, 0.5, 0.9567], ["O", 0.9929, 0.6684, 0.9081], ["Ti", 0.9872, 0.3406, 0.7024], ["O", 0.0613, 0.007, 0.7389], ["Sc", 0.3376, 0.8351, 0.7098], ["N", 0.5296, 0.8569, 0.7307], ["Ti", 0.0184, 0.4921, 0.8296], ["O", 0.1623, 0.0454, 0.7951], ["Sc", 0.3356, 0.6539, 0.877], ["O", 0.813, 0.0715, 0.737], ["O", 0.5004, 0.2519, 0.7836], ["Ti", 0.9916, 0.0293, 0.8316], ["Ti", 0.4647, 0.3907, 0.7654], ["N", 0.1689, 0.8356, 0.9563], ["Ti", 0.4243, 0.5498, 0.8116], ["O", 0.6774, 0.0148, 0.9111], ["Ti", 0.1511, 0.3169, 0.877], ["Ti", 0.017, 0.6491, 0.7074], ["O", 0.8401, 0.6114, 0.6797], ["Ti", 0.5542, 0.7678, 0.7639], ["O", 0.4221, 0.0711, 0.8983], ["O", 0.376, 0.7063, 0.6789], ["O", 0.9642, 0.1209, 0.7926], ["O", 0.8457, 0.6589, 0.9574], ["Sc", 0.8523, 0.0177, 0.9281], ["O", 0.3318, 0.6866, 0.959], ["O", 0.8255, 0.0242, 0.847], ["O", 0.5025, 0.0153, 0.6825], ["Ti", 0.6657, 0.0586, 0.7081], ["Sc", 0.6834, 0.1779, 0.9349], ["N", 0.318, 0.3775, 0.7903], ["Sc", 0.4644, 0.1874, 0.7111], ["O", 0.571, 0.5865, 0.7801], ["O", 0.7003, 0.3579, 0.9564], ["N", 0.4786, 0.5046, 0.6822], ["O", 0.012, 0.4954, 0.6793], ["O", 0.7458, 0.8242, 0.7574], ["Ti", 0.8142, 0.4974, 0.9256], ["N", 0.4197, 0.1737, 0.842], ["O", 0.42, 0.98, 0.8098], ["Ti", 0.5181, 0.6918, 0.7006], ["O", 0.3333, 0.1589, 0.9562], ["Ti", 0.6394, 0.8675, 0.8377], ["O", 0.2952, 0.1268, 0.6797], ["N", 0.9517, 0.7299, 0.737], ["N", 0.7784, 0.4969, 0.7892], ["O", 0.3072, 0.9937, 0.7279], ["Ti", 0.7571, 0.3636, 0.7569], ["Sc", 0.2054, 0.5394, 0.7595], ["Ti", 0.3069, 0.9876, 0.9354], ["O", 0.1229, 0.346, 0.7368], ["N", 0.4007, 0.5735, 0.7334], ["Sc", 0.2735, 0.1196, 0.8768], ["O", 0.1734, 0.6604, 0.7288], ["Sc", 0.6462, 0.3002, 0.8244], ["O", 0.1528, 0.347, 0.6804], ["Ti", 0.3058, 0.7804, 0.8147], ["O", 0.8372, 0.3645, 0.8405], ["N", 0.6518, 0.4479, 0.737], ["Ti", 0.0565, 0.787, 0.8688], ["Ti", 0.3087, 0.4055, 0.7104], ["O", 0.2297, 0.9019, 0.8549], ["O", 0.9854, 0.9733, 0.9588], ["N", 0.8352, 0.1894, 0.6837], ["Ti", 0.6409, 0.6601, 0.9323], ["O", 0.1955, 0.6432, 0.844], ["N", 0.8936, 0.775, 0.7929], ["Ti", 0.9867, 0.831, 0.9351], ["O", 0.0497, 0.3591, 0.8506], ["O", 0.3216, 0.7925, 0.9086], ["Sc", 0.1471, 0.1975, 0.7653], ["O", 0.9574, 0.6341, 0.8419], ["Ti", 0.0585, 0.8548, 0.7728], ["Sc", 0.8453, 0.908, 0.7162], ["O", 0.0611, 0.4808, 0.7918], ["N", 0.1309, 0.1601, 0.8534], ["O", 0.1463, 0.9553, 0.908], ["N", 0.8554, 0.1825, 0.9559], ["N", 0.4972, 0.4931, 0.9556], ["O", 0.6594, 0.8222, 0.9574], ["N", 0.1709, 0.5024, 0.908], ["Ti", 0.1778, 0.6448, 0.9323], ["O", 0.6947, 0.6892, 0.7133], ["O", 0.3209, 0.3092, 0.8988], ["N", 0.4618, 0.8404, 0.8503]]}, "definitions": "The barrier for holes is the channel's valence edge less the insulator's, and that for electrons is the insulator's conduction edge less the channel's. By our own rule, the glass's valence edge passes over one filled level for every 20 anions, which in oxides usually puts it 0.2 to 0.7 eV under the highest, and with nitrogen can put it further. Its conduction edge passes over up to as many empty levels that are spread over fewer than ten atoms.", "run_times": ["r²SCAN and HSE06 on the channel's crystal (4 atoms): 11 s on 16 vCPUs (Intel Xeon).", "melt, quench and vibrations of the glass with PET-MAD, 6 runs (107 atoms): 2,523 to 2,847 s each on 4 vCPUs (AMD EPYC).", "r²SCAN relaxation of the glass in the DFT code, 6 runs (107 atoms): 175 to 436 s each on 16 vCPUs (AMD EPYC).", "levels of the glass in the DFT code, once with HSE06 and twice with dielectric-dependent PBE0, 6 runs (107 atoms): 275 to 639 s each on 16 vCPUs (AMD EPYC, Intel Xeon).", "melt and quench of the insulator on the channel with PET-MAD, 10 runs (288 atoms): 622 to 2,831 s each on 16 vCPUs (AMD EPYC, Intel Xeon).", "r²SCAN relaxation of the stack in the DFT code, 10 runs (378 atoms): 328 to 604 s each on 16 vCPUs (AMD EPYC)."]}